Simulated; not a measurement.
{"formula": "Ti3VZn2", "space_group": "P4/mmm", "property": "magnetocrystalline anisotropy and orbital moments", "method": {"name": "r²SCAN with spin–orbit coupling, in the projected form, by second variation, summed by tetrahedra, without the spins' canting", "program": "dft", "known_error": "On 20 ferromagnetic metals in our tests, given their measured structures and orders, it had the measured easy direction for 16 and the anisotropy constant within a factor of two for 10, but another order can reverse its sign. r²SCAN has no unique form for spins that can tilt. On 60 random magnets with small cells, in the DFT code but with smearing, older PAW data and coarser k-meshes, the spin–orbit part in its multicollinear form, which we trust less, differed from the projected form's by a median of 21%, and had the other sign for 6."}, "notes": ["In the calculated order, spins are opposed in all of the V–V pairs at 3.15 Å and in none at 4.45 Å. The real crystal's pattern can be another.", "The anisotropy is for 0 K, and includes the dipolar energy. We haven't tested the orbital moments against measurements.", "An element's sites are numbered as they come in the structure.", "The remaining notes are on the crystal's structure and ground state.", "r²SCAN can give a metal moments that are too large, or that the real one lacks, and can choose the wrong order."], "caution": "The crystal's structure or ground state is in some doubt; see the notes after the results.", "values": {"anisotropy_constant_MJ_per_m3": 0.054, "anisotropy_energy_meV_per_magnetic_atom": 0.031, "easy_axis": "c", "hard_axis": "a", "direction_is_clear_of_the_k_point_error": true, "orbital_moments_μB": {"spins along c": {"Ti1": -0.011, "V": -0.022}, "spins along b": {"Ti1": -0.008, "V": -0.02}}}, "structure": {"cell": {"a": 3.149, "c": 9.435}, "sites": [["Ti", "1a", 0, 0, 0], ["Ti", "2g", 0, 0, 0.3329], ["V", "1d", 0.5, 0.5, 0.5], ["Zn", "2h", 0.5, 0.5, 0.1688]], "relaxed_in": "r²SCAN", "starting_structure": "a calculated one from the Alexandria database"}, "ground_state": {"method": "r²SCAN", "program": "dft", "energy_above_hull_meV_per_atom": 3, "magnetic_order": "antiferromagnetic"}, "notes_on_the_results": {"notes": ["Spin–orbit coupling is added to the collinear state by second variation. In r²SCAN the spin moments within atomic spheres are Ti1 ±0.59, Ti2 ±0.03, V ±1.92 μB. The magnetic atoms are taken to be those of V.", "The easiest direction is c. Spins along b cost 0.0314 meV per magnetic atom more, and along a, the hardest, 0.0382. The barrier between the first two is K = 0.054 MJ/m³, to within about 0.001 from the k-points and how they are summed. The order has less symmetry than the crystal, and these directions are for one of its domains.", "In meV per magnetic atom, the energy along b less that along c is made of +0.0142 from spin–orbit coupling in second variation with smearing, −0.0014 from removing the smearing and +0.0186 from the dipolar fields between the atoms (without a sample's shape). Half the change in each element's spin–orbit energy is Ti +0.0280, V −0.0182, Zn +0.0045. That splits what two elements cause together equally between them, and would add up to the first part if second order were exact.", "Orbital moments are means over a site's atoms, projected on orthogonalised (Löwdin) atomic orbitals, in second variation, and positive where parallel to the atom's spin.", "The dipolar part is summed over the spin density of the run without spin–orbit coupling. It leaves out each atom's field on itself, taking an atom to be all the points that lie nearest to it. With touching spheres as the atoms, it would be +0.0185 meV per magnetic atom, in place of +0.0186.", "In its projected form, r²SCAN sees the spin density only along the direction that is being tested, so a tilt of the spins away from that direction has no exchange field. Symmetry lets the spins cant when they lie along some of these directions. The projected form leaves out the energy of that canting, which can exceed the whole anisotropy, and reverse its sign.", "The finest k-mesh has 768 points. The directions' energies are summed on it by tetrahedra, which have no smearing but converge more slowly with the k-mesh. The density, the spin and orbital moments and the elements' shares have a Gaussian smearing of 0.1 eV. The PAW data and the cutoff, of 429 eV, are the defaults of the DFT code.", "The remaining notes are on the crystal's structure and ground state.", "In its magnetic order, a distortion strains the crystal by up to 1.7%, which is averaged out in the structure that is given."]}, "run_times": {"this_property": ["r²SCAN single point (24 atoms, 96 k-points, spin-polarised): 23 s on 8 vCPUs (Intel Xeon).", "NumPy and SciPy, dipolar sum over the spin density: 6 s on 8 vCPUs (Intel Xeon).", "r²SCAN single point with force-theorem magnetic anisotropy, continued from the converged state (24 atoms, 96 k-points, 768-point k-mesh for the non-self-consistent bands, spin-polarised): 4.3 min on 8 vCPUs (Intel Xeon).", "Together these used 38 vCPU-minutes."]}}